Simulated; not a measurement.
{"formula": "SrGeO3", "space_group": "Pm-3m", "property": "the elastic constants, and the bulk, shear and Young's moduli", "method": {"name": "small strains, starting from the crystal as relaxed in r²SCAN", "program": "our DFT code", "run_in": "r²SCAN", "as_run": ["Our DFT code strained the relaxed crystal, in r²SCAN."], "in_general": "The cell is strained slightly along each independent direction, its atoms are relaxed, and the elastic constants are read from the stresses, in the ground state's own method and magnetic order. The moduli are Hill's means for a dense polycrystal at 0 K. They say how a perfect crystal gives at first, and nothing of when it yields or breaks. Our DFT code, VASP or ABINIT gives the forces and stresses, and our own scripts fit the constants to them. Outside our DFT code they also relax the atoms, and they correct VASP's stress for its cutoff."}, "notes": ["Our DFT code strained the relaxed crystal, in r²SCAN."], "values": {"bulk_modulus_in_GPa": 193, "shear_modulus_in_GPa": 136, "Young's_modulus_in_GPa": 331}, "structure": {"cell": {"a": 3.803}, "sites": [["Sr", "1a", 0, 0, 0], ["Ge", "1b", 0.5, 0.5, 0.5], ["O", "3c", 0, 0.5, 0.5]], "relaxed_in": "r²SCAN", "starting_structure": "a measured one from the Crystallography Open Database"}, "notes_on_the_results": {"notes": ["Elastic constants in GPa (atoms relaxed under strains of about 1%): C₁₁ = 332, C₁₂ = 123, C₄₄ = 163.", "A polycrystal, by Hill's mean: bulk modulus 193 GPa, shear modulus 136 GPa, Young's modulus 331 GPa, Poisson's ratio 0.21."]}, "run_times": {"this_calculation": ["Our DFT code, r²SCAN relaxation in a fixed cell for the elastic constants, 2 runs (5 atoms, 11×11×11 k-mesh, 1 step): 9 to 11 s each on 4 vCPUs (Intel Xeon 6975P-C)."]}}